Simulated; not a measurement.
{"formula": "TaNb2Mo3", "space_group": "P4/mmm", "property": "phonon-limited electrical resistivity", "method": {"name": "Harmonic phonons and their coupling to the electrons by linear response in r²SCAN, without spin–orbit coupling, and then the Boltzmann equation, whose result our own script scales to the converged plasma energy", "program": "dft", "known_error": "In our tests it gave 0.35 to 1.6 times the measured resistivities of 37 compounds, and typically 0.85 times."}, "notes": ["Ta and Nb are ordered here on sites with like surroundings, over which a real sample may mix them at random. The resistivity is the ordered model's. Scattering by disorder is left out, and can far outweigh the phonons', so the disordered alloy's may be many times higher.", "The mesh of phonons stands for a supercell 17 Å wide. The electrons' smearing of 0.4 eV, with which the phonons were calculated, can hide a weak charge-density wave. For the sums over the Fermi surface, the phonons and their coupling were interpolated onto a much denser mesh.", "The resistivity that is given without an axis is the inverse of the conductivity's mean over directions, the mean free path is a mean too, and the plasma energy a root mean square.", "Spin–orbit coupling is left out, which may matter with Ta.", "In our tests on 20 superconductors, λ in r²SCAN was typically 1.5 times the value inferred from experiment."], "values": {"resistivity_300K_microohm_cm": 5.0, "resistivity_by_axis_300K_microohm_cm": {"a": 4.7, "c": 5.7}, "resistivity_rise_300K_percent_per_K": 0.38, "resistivity_77K_microohm_cm": 0.6, "resistivity_of_8nm_wire_along_best_of_three_axes_300K_microohm_cm": 14, "current_weighted_mean_free_path_300K_nm": 15, "drude_lifetime_300K_fs": 16, "electronic_thermal_conductivity_by_wiedemann_franz_300K_W_per_m_K": 150, "plasma_energy_eV": 7.9, "plasma_energy_by_axis_eV": {"a": 8.1, "c": 7.4}, "root_mean_square_fermi_speed_1e6_m_per_s": 0.85, "states_of_both_spins_at_fermi_level_per_eV_per_atom": 0.55, "electron_phonon_coupling_lambda": 0.28, "transport_electron_phonon_coupling": 0.28, "phonon_energy_below_which_half_of_the_transport_coupling_lies_meV": 24, "phonon_energy_below_which_half_of_the_resistivity_at_77K_lies_meV": 20}, "structure": {"cell": {"a": 3.217, "c": 9.659}, "sites": [["Ta", "1a", 0, 0, 0], ["Nb", "2g", 0, 0, 0.3331], ["Mo", "1d", 0.5, 0.5, 0.5], ["Mo", "2h", 0.5, 0.5, 0.1669]], "relaxed_in": "r²SCAN", "starting_structure": "a calculated one from the Open Quantum Materials Database"}, "ground_state": {"method": "r²SCAN", "program": "dft", "energy_above_hull_meV_per_atom": 2, "magnetic_order": "none"}, "notes_on_the_results": {"notes": ["In μΩ cm, the resistivity is 1207 times the transport coupling, λ_tr, over the square of the plasma energy in eV, times 0.94 for how fully 300 K excites the phonons, and times 0.97 for the rest: the current favours the states that scatter least, and the bands change within kT of the Fermi level. The rise with temperature and the value at 77 K are by Ziman's formula, which at 77 K lay 10 to 80% above the full Boltzmann equation in our tests.", "The wire is a square one along a, the best of three directions at right angles, whose walls scatter every electron diffusely. Wires in other directions may differ: in our two tests on cubic metals, they gave up to 7% more in NiAl, and about twice as much in ReO₃.", "The mean free path isn't scaled to the converged plasma energy, and its convergence with the mesh for the Fermi surface wasn't checked. With an eighth of the points on the mesh for the Fermi surface, the resistivity comes out within 1%, and the wire's differs by under 1%. The full mesh's density of states is within 3% of the converged one. There were 2 runs, in which the phonons' mesh, the k-points and the Fermi surface's mesh stood for supercells of the following widths. At 13, 39 and 103 Å, the softest phonons depended much on their interpolation, and λ was 0.29. The run at 17, 33 and 100 Å gave this result. At q = (0, 0, 0.5) and q = (0.5, 0.5, 0.5) in the reciprocal axes of the cell that is given, where a distortion would double the primitive cell, the phonons are merely interpolated, so an instability there could be missed."]}, "run_times": {"this_property": ["r²SCAN single point, 2 runs (6 atoms): 6 s (100 k-points) and 18 s (864 k-points) on 4 vCPUs (Intel Xeon).", "r²SCAN relaxation (6 atoms, 384 k-points, 4 steps): 19 s on 4 vCPUs (Intel Xeon).", "r²SCAN relaxation (6 atoms, 864 k-points, 5 steps): 10 s on 16 vCPUs (Intel Xeon).", "r²SCAN DFPT electron–phonon coupling with its ground state, Boltzmann resistivity and Eliashberg equations, 2 runs (6 atoms): 16 min (432 k-points, 16-point q-mesh, 8,192-point fine k- and q-mesh) and 37 min (288 k-points, 36-point q-mesh, 7,776-point fine k- and q-mesh) on 60 vCPUs (Intel Xeon).", "Together these used 53 vCPU-hours."]}}